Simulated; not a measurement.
{"formula": "ScAg3Zn8", "space_group": "P3m1", "property": "optical response and colour of a metal", "method": {"name": "r²SCAN", "program": "dft", "known_error": "In our tests on 21 metals, its reflectance near 633 nm missed the measured one by 4 percentage points in the median, but by 19 to 28 in copper, TiN and AuAl₂, and in an earlier test by 38 in VN."}, "notes": ["The spectrum is that of independent particles, without local fields or spin–orbit coupling. The free electrons' damping isn't calculated, but taken as 0.1 eV. The transitions between bands are smeared by 0.1 eV, and their lifetimes, which would smooth peaks and dips, are left out.", "A reflectance is a flat surface's at normal incidence, and the colour is that of its mirror reflection in daylight. They and ε are means over polarisations. The film is free-standing and has that mean ε, and the sunlight is AM1.5G. The sphere is far smaller than the wavelength, and a value for a range is a mean over photon energy. The dip is the lowest clear local minimum from 390 to 750 nm, and its place is only rough.", "r²SCAN puts the filled d bands of Ag too high, so any transitions from them begin too low, in a true metal by some tenths of an eV.", "The lowest plasmon is taken as the first energy at which ε₁ rises through zero with an ε₂ under 2, or under 5 if that zero is sharp. The strongest peak of energy loss can lie far higher. Over 8 eV ε₁ often grazes zero, so the plasmon can be many eV wide, and another zero could have counted. Its energy hasn't been tested against measurement."], "values": {"unscreened_plasma_energy_of_free_electrons_eV": 3.98, "least_unscreened_plasma_energy_over_polarisations_eV": 3.61, "polarisation_of_plasmon_and_onset": "along c", "lowest_plasmon_eV": 11.16, "interband_onset_eV": null, "reflectance_percent": {"450 nm": 58, "550 nm": 62, "633 nm": 65, "650 nm": 65}, "permittivity_at_633_nm": {"ε1": -9.6, "ε2": 24}, "dip_in_reflectance": {"wavelength_nm": 440, "reflectance_percent": 58}, "interband_ε2": {"0.5 eV": 113, "0.75 eV": 51, "1 eV": 60, "1.25 eV": 39, "1.5 eV": 34, "2 eV": 23, "3 eV": 17, "5 eV": 4.9}, "plasmonic_quality_−ε1/ε2_at_633_nm": 0.4, "colour_CIELAB": {"L*": 83, "a*": 1, "b*": 3, "C*": 3}, "sunlight_absorbed_by_an_opaque_piece_percent": 34, "daylight_through_a_10_nm_film_percent": 20, "width_of_hyperbolic_range_eV": 0.0, "absorption_of_a_small_sphere_in_water_um2_per_um3": {"400 to 700 nm": 14, "700 to 1350 nm": 3.7}, "mean_interband_ε2_from_800_to_2500_nm": 53}, "structure": {"cell": {"a": 5.033, "c": 8.436}, "sites": [["Sc", "1a", 0, 0, 0], ["Ag", "1a", 0, 0, 0.3661], ["Ag", "1b", "1/3", "2/3", 0.4996], ["Ag", "1b", "1/3", "2/3", 0.8793], ["Zn", "1c", "2/3", "1/3", 0.4436], ["Zn", "1c", "2/3", "1/3", 0.9401], ["Zn", "3d", 0.4978, 0.5022, 0.1949], ["Zn", "3d", 0.8367, 0.1633, 0.6886]], "relaxed_in": "r²SCAN", "starting_structure": "a calculated one, made by putting other elements into a structure from the Materials Project or the Crystallography Open Database and relaxing it with the learned potential PET-OMat"}, "ground_state": {"method": "r²SCAN", "program": "dft", "energy_above_hull_meV_per_atom": 32, "magnetic_order": "none"}, "notes_on_the_results": {"notes": ["The free electrons' plasma energy is 3.98 eV (3.6 across c and 4.6 along c). The plasmon is given for light polarised along c, where the crystal conducts best. With the transitions between bands, the lowest plasmon lies at 11.16 eV, where that polarisation's ε₁ rises through zero and ε₂, with the free electrons' part, is 1.2.", "For light polarised along c, the ε₂ of the transitions between bands is already over 1 at 0.3 eV, the lowest energy that is looked at, so no onset is given. A clear window, in which it stays under 1 just above the plasmon, is looked for only where the plasmon lies under 5 eV.", "At 633 nm, depending on the polarisation, it reflects 66% across c and 62% along c, a contrast of 4 points.", "The absorption of a small sphere of it in water has no strong, clear peak between 0.5 and 5 eV, but rises to 100 μm² per μm³ by 5 eV. The sphere's plasmon needs ε₁ near −3.5 and a small ε₂.", "From 0.82 eV to 1.01 eV, ε₁ is negative for one polarisation and positive for another. But to count as hyperbolic it has to be larger in size than ε₂ in both, and no such range is 0.05 eV wide. Within that stretch it comes nearest at 0.92 eV, where ε is 8.4 + 60i across c and −20 + 50i along c."]}, "run_times": {"this_property": ["r²SCAN single point with independent-particle optics (12 atoms, 375 k-points, 145 bands, k·p interpolation between the k-points): 2.1 min on 4 vCPUs (AMD EPYC)."]}}